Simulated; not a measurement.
{"formula": "Mn2AsP", "space_group": "Pmma", "property": "band gap", "method": {"name": "HSE06, without phonons or spin–orbit coupling", "program": "dft", "known_error": "In our tests HSE06 closed several narrow gaps, of up to 0.3 eV, and an optical one of 0.75 eV. A zero can also be false where the real crystal has a lower symmetry."}, "notes": ["The run keeps the crystal's symmetry, so it could miss a gap that needs orbitals or charges to order.", "The remaining notes are on the crystal's structure and ground state.", "r²SCAN can give a metal moments that are too large, or that the real one lacks, and can choose the wrong order.", "r²SCAN's large moments on Mn made several metals' volumes over 5% too large in our tests."], "caution": "The crystal's structure or ground state is in some doubt; see the notes after the results.", "structure": {"cell": {"a": 5.591, "b": 3.646, "c": 6.326}, "sites": [["Mn", "2a", 0, 0, 0], ["Mn", "2d", 0, 0.5, 0.5], ["As", "2e", 0.25, 0, 0.3334], ["P", "2f", 0.25, 0.5, 0.8324]], "relaxed_in": "r²SCAN", "starting_structure": "a calculated one from the Materials Project"}, "values": {"band_gap_eV": 0.0}, "ground_state": {"method": "r²SCAN", "program": "dft", "energy_above_hull_meV_per_atom": 38, "band_gap_eV": 0.0, "magnetic_order": "ferromagnetic"}, "notes_on_the_results": {"notes": ["Neither spin has a gap at the Fermi level in HSE06.", "The remaining notes are on the crystal's structure and ground state.", "The crystal's relaxation moved far from the starting structure.", "The crystal's relaxation began in space group Pmc2_1 with 8 atoms in the primitive cell, and ended within 0.03 Å of the higher symmetry of space group Pmma.", "Another structure of this formula, one from OQMD in space group P-6m2, lies 20 meV per atom below the crystal."]}, "run_times": {"this_property": ["HSE06 single point with band energies (8 atoms, 128 k-points, bands at 4 k-points, spin-polarised): 2.5 min on 16 vCPUs (AMD EPYC).", "HSE06 single point (8 atoms, 128 k-points, spin-polarised): 2.1 min on 16 vCPUs (Intel Xeon).", "Together these used 75 vCPU-minutes."]}}